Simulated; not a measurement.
{"formula": "US4Cl", "space_group": "P-1", "property": "electric field gradients and quadrupole couplings", "method": {"name": "r²SCAN+rVV10", "program": "dft", "known_error": "In our tests on 74 crystals, none a known magnet or with a U, 83 quadrupole couplings lay typically 10% from the measured ones, but small ones can be far off, and in four salts with nearly degenerate d orbitals Fe's Mössbauer splittings were mostly 1.6 to 3 times too large."}, "notes": ["The gradients are for atoms at rest. Vzz is the tensor's principal value of largest size. A coupling is the size of eQVzz/h, for the isotope's tabulated quadrupole moment Q (Stone, IAEA, INDC(NDS)-0833, 2021). A site's number counts its element's sites in the structure's order.", "Spin–orbit coupling is left out, which can move the gradients at and beside U. In our tests it moved some heavy elements' by next to nothing, and Bi's in Bi₂Se₃ by over half.", "The gradients are those of the magnetic state, whose order, uneven filling of the orbitals or slight distortion can give a site a gradient or an asymmetry that the structure's symmetry forbids. Where it makes a site's atoms differ, the largest is given. An NQR line leaves out the hyperfine field of that order, which would split it.", "The remaining notes are on the crystal's structure and ground state.", "A partly filled 5f shell has several states in r²SCAN, and a calculation can end in one that is up to 0.1 eV per atom above the lowest, with another gap and another ranking of the magnetic orders. An order of the 5f electrons can distort a crystal far more here than it really does: in our tests it strained a cubic one by 3.5%.", "The ground state's moments on uranium are the spins alone, without the orbital moments that spin–orbit coupling brings. The real moments on uranium, and their order, may be quite different, or they may vanish.", "r²SCAN puts the filled 5f levels of uranium too high and the empty ones too low, so the real gap may be much wider than r²SCAN's.", "With spin–orbit coupling a gap in r²SCAN+rVV10 is usually too narrow, so it needn't be nearer the real one than the gap without.", "r²SCAN+rVV10 can choose the wrong magnetic order, or give one to a crystal that really has none."], "caution": "The crystal's structure or ground state is in some doubt; see the notes after the results.", "structure": {"cell": {"a": 3.734, "b": 5.786, "c": 6.961, "alpha": 75.71, "beta": 75.07, "gamma": 89.75}, "sites": [["U", "1a", 0, 0, 0], ["S", "2i", 0.3416, 0.0987, 0.27], ["S", "2i", 0.3972, 0.7466, 0.2791], ["Cl", "1c", 0, 0.5, 0]], "relaxed_in": "r²SCAN+rVV10", "starting_structure": "a guess, made by putting other elements into another crystal's structure, and relaxing or resizing it with learned potentials"}, "values": {"sites": {"U": {"Vzz_1e21_V_per_m2": null}, "S1": {"Vzz_1e21_V_per_m2": 19.6, "asymmetry": 0.09, "isotope": "33S", "quadrupole_coupling_size_MHz": 32.8, "highest_NQR_line_MHz": 16.4}, "S2": {"Vzz_1e21_V_per_m2": 19.5, "asymmetry": 0.09, "isotope": "33S", "quadrupole_coupling_size_MHz": 32.7, "highest_NQR_line_MHz": 16.4}, "Cl": {"Vzz_1e21_V_per_m2": 13.9, "asymmetry": 0.03, "Vzz_axis": "along b (towards a neighbouring U)", "isotope": "35Cl", "quadrupole_coupling_size_MHz": 27.5, "highest_NQR_line_MHz": 13.8}}}, "ground_state": {"method": "r²SCAN+rVV10", "program": "dft", "energy_above_hull_meV_per_atom": 45, "magnetic_order": "antiferromagnetic", "kind_of_order_is_decided_in_this_method": false}, "notes_on_the_results": {"notes": ["In 10²¹ V/m², Vzz comes out as −17.6 (asymmetry 0.68) at U. That isn't given as a value, since the f shell may be partly filled, and this calculation can't be relied on for which of its orbitals are filled.", "By Löwdin's projections, Cl's p orbital along the axis of Vzz holds 1.63 electrons, and the two across it 1.89 each on average. These counts move charge from anions to cations, so they compare only between sites with like neighbours, and to about 0.03 electron. In our tests such counts followed large changes of a gradient, but not always those of about 10%.", "The remaining notes are on the crystal's structure and ground state.", "The crystal's relaxation began in space group C2/c with 12 atoms in the primitive cell, and didn't keep that symmetry.", "The magnetic order is undecided, since the lowest states are too close to rank with confidence.", "The gap depends on the order: in r²SCAN+rVV10 and on the same k-points, another state, with a net moment of 1.0 μB per formula unit, has a gap that is 0.16 eV narrower."]}, "run_times": {"this_property": ["r²SCAN+rVV10 single point with electric field gradients (24 atoms, 192 k-points, spin-polarised): 1.8 min on 16 vCPUs (AMD EPYC).", "r²SCAN+rVV10 single point (24 atoms, 192 k-points, spin-polarised): 4.8 min on 16 vCPUs (Intel Xeon).", "Together these used 1.8 vCPU-hours."]}}